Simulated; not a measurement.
{"formula": "TiTa3C4", "space_group": "Pm-3m", "property": "optical response and colour of a metal", "method": {"name": "r²SCAN", "program": "dft", "known_error": "In our tests on 21 metals, its reflectance near 633 nm missed the measured one by 4 percentage points in the median, but by 19 to 28 in copper, TiN and AuAl₂, and in an earlier test by 38 in VN."}, "notes": ["The spectrum is that of independent particles, without local fields or spin–orbit coupling. The free electrons' damping isn't calculated, but taken as 0.1 eV. The transitions between bands are smeared by 0.1 eV, and their lifetimes, which would smooth peaks and dips, are left out.", "A reflectance is a flat surface's at normal incidence, and the colour is that of its mirror reflection in daylight. They and ε are means over polarisations. The film is free-standing and has that mean ε, and the sunlight is AM1.5G. The sphere is far smaller than the wavelength, and a value for a range is a mean over photon energy. The dip is the lowest clear local minimum from 390 to 750 nm, and its place is only rough.", "The lowest plasmon is taken as the first energy at which ε₁ rises through zero with an ε₂ under 2, or under 5 if that zero is sharp. The strongest peak of energy loss can lie far higher. Over 8 eV ε₁ often grazes zero, so the plasmon can be many eV wide, and another zero could have counted. Its energy hasn't been tested against measurement."], "structure": {"cell": {"a": 4.433}, "sites": [["Ti", "1a", 0, 0, 0], ["Ta", "3c", 0, 0.5, 0.5], ["C", "1b", 0.5, 0.5, 0.5], ["C", "3d", 0.5, 0, 0]], "relaxed_in": "r²SCAN", "starting_structure": "a calculated one from the Alexandria database"}, "values": {"unscreened_plasma_energy_of_free_electrons_eV": 7.29, "lowest_plasmon_eV": 23.75, "interband_onset_eV": null, "reflectance_percent": {"450 nm": 30, "550 nm": 37, "633 nm": 50, "650 nm": 53}, "permittivity_at_633_nm": {"ε1": -3.5, "ε2": 8.4}, "dip_in_reflectance": {"wavelength_nm": 420, "reflectance_percent": 29}, "interband_ε2": {"0.5 eV": 16, "0.75 eV": 9.0, "1 eV": 8.8, "1.25 eV": 8.0, "1.5 eV": 8.2, "2 eV": 7.7, "3 eV": 6.6, "5 eV": 13}, "plasmonic_quality_−ε1/ε2_at_633_nm": 0.42, "colour_CIELAB": {"L*": 69, "a*": 9, "b*": 13, "C*": 15}, "sunlight_absorbed_by_an_opaque_piece_percent": 38, "daylight_through_a_10_nm_film_percent": 49, "absorption_of_a_small_sphere_in_water_um2_per_um3": {"400 to 700 nm": 23, "700 to 1350 nm": 6.8}, "mean_interband_ε2_from_800_to_2500_nm": 9.2}, "ground_state": {"method": "r²SCAN", "program": "dft", "energy_above_hull_meV_per_atom": 1, "magnetic_order": "none"}, "notes_on_the_results": {"notes": ["The mean ε₁ first rises through zero at 2.27 eV, but with an ε₂ of 7.1 that is too damped to count as a plasmon. The lowest zero that is sharp, or has little loss, is the plasmon at 23.75 eV.", "Up to 8 eV, the mean ε₂ of the transitions between bands has a local peak of 18 at 4.2 eV. It is already over 1 at 0.3 eV, the lowest energy that is looked at, so no onset is given. A clear window, in which it stays under 1 just above the plasmon, is looked for only where the plasmon lies under 5 eV.", "Between 0.5 and 5 eV, a small sphere of it in water absorbs with its most prominent peak at 2.16 eV, where its cross-section for each volume is 29 μm² per μm³ and ε is −1.3 + 7.4i. By 5 eV that cross-section has risen further, to 39. The sphere's plasmon needs ε₁ near −3.5 and a small ε₂."]}, "run_times": {"this_property": ["r²SCAN single point with independent-particle optics (8 atoms, 686 k-points, 50 empty bands): 7.2 min on 4 vCPUs (AMD EPYC)."]}}